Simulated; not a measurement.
{"formula": "Mg4NCl5", "space_group": "C2/m", "property": "effective masses", "method": {"name": "r²SCAN+rVV10 without spin–orbit coupling or phonons, as the bare bands' conductivity masses, averaged over each edge's carriers at 300 K", "program": "The DFT code and BoltzTraP2 26.3.1", "known_error": "In our tests against HSE06 with spin–orbit coupling, r²SCAN's mean masses were 8% off for the electrons of 12 semiconductors and 13% off for the holes of nine, which were mostly too light."}, "notes": ["The layers lie in the bc plane.", "A carrier's mass is the harmonic mean over directions.", "The distance to the next band is the least at one k-point, among the states within 0.1 eV of the edge.", "Values are capped at 50 mₑ. A heavier mass is only rough, and the interpolation's noise can make it far too light.", "The remaining notes are on the crystal's structure and ground state.", "The gap of a halide in r²SCAN+rVV10 is typically 25 to 35% too narrow, by our tests."], "values": {"electron_mass_mₑ": 0.37, "electron_masses_by_direction_mₑ": {"at 3° from the normal to the bc plane": 0.41, "across that direction": 0.35}, "electron_mass_within_layers_mₑ": 0.35, "electron_density_of_states_mass_mₑ": 0.36, "effective_density_of_conduction_states_at_300_K_per_cm3": 5.5e+18, "conduction_bottom_at": "Γ", "distance_to_the_next_conduction_band_eV": 1.52, "hole_mass_mₑ": 1.2, "hole_masses_by_direction_mₑ": {"along b": 0.41, "at 2° from a": "over 50", "at 2° from the normal to the ab plane": "over 50"}, "hole_mass_within_layers_mₑ": 0.82, "hole_density_of_states_mass_mₑ": 6.0, "effective_density_of_valence_states_at_300_K_per_cm3": 3.7e+20, "valence_top_at": "Γ", "distance_to_the_next_valence_band_eV": 0.28}, "structure": {"cell": {"a": 15.714, "b": 3.425, "c": 6.944, "beta": 103.22}, "sites": [["Mg", "4i", 0.1385, 0, 0.0747], ["Mg", "4i", 0.4988, 0, 0.7907], ["N", "2a", 0, 0, 0], ["Cl", "2c", 0, 0, 0.5], ["Cl", "4i", 0.3348, 0, 0.1609], ["Cl", "4i", 0.3365, 0, 0.6712]], "relaxed_in": "r²SCAN+rVV10", "starting_structure": "a calculated one from the Alexandria database"}, "ground_state": {"method": "r²SCAN+rVV10", "program": "dft", "energy_above_hull_meV_per_atom": 32, "magnetic_order": "none"}, "notes_on_the_results": {"notes": ["Holes, whose edge lies at Γ: 0.41 mₑ along b, 77 at 2° from a and 1800 at 2° from the normal to the ab plane, with a harmonic mean of 1.23. Within the layers the mass runs from 0.41 mₑ along b to 960 along c, with a harmonic mean of 0.82. Their density-of-states mass, with all bands and valleys, is 6.02 mₑ. At the edge's own wavevector, the next band lies 0.38 eV lower. Among the states within 0.1 eV of the edge, that vertical distance falls to about 0.28 eV."]}, "run_times": {"this_property": ["r²SCAN+rVV10 single point with band energies, 5 runs (10 atoms, 60 k-points): from 7 s (bands at 283 k-points) to 13 s (bands at 320 k-points) on 16 vCPUs (Intel Xeon), summing to 47 s.", "BoltzTraP2, band interpolation and Boltzmann transport (10 atoms, 3 bands, 592 irreducible k-points): 6 s on 4 vCPUs (Intel Xeon).", "Together these used 13 vCPU-minutes."]}}